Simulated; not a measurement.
{"formula": "NiPt9Sn2", "space_group": "P4/mmm", "property": "magnetic ground state among collinear orders", "method": {"name": "r²SCAN", "program": "dft", "known_error": "On metals of V to Ni other than oxides and halides in our tests, it told rightly whether a magnet has a net moment or is an antiferromagnet in 82 of 96, made strong magnets' net moments 14% too large on average, and gave moments to 13 of 22 that have no magnetic order. Its competing phases and elements may have used any of our builds. Put on one zero, their energies agreed within 0.13 meV per atom in nine of ten, but about one magnetic run in fifty ended in another state."}, "notes": ["The moments are spins alone, and a site's is that within a sphere whose radius is about 0.4 of its atom's shortest bond.", "A label such as Pt1 counts that element's sites, in the structure's order.", "The values with spin–orbit coupling rest on a further run, with no atom moved and the spins started along c. All the others leave it out.", "Moments that are too large can reverse the polarisation's sign, as they do in iron.", "In our tests r²SCAN made most magnetic metals' net moments too large, a few by over half. A weak moment can be several times too large, and even a large one may not be real."], "caution": "Some of these results are doubtful; see the notes after them.", "structure": {"cell": {"a": 3.98, "c": 11.904}, "sites": [["Ni", "1a", 0, 0, 0], ["Pt", "1c", 0.5, 0.5, 0], ["Pt", "2e", 0, 0.5, 0.5], ["Pt", "2h", 0.5, 0.5, 0.3301], ["Pt", "4i", 0, 0.5, 0.1565], ["Sn", "2g", 0, 0, 0.3258]], "relaxed_in": "r²SCAN", "starting_structure": "a calculated one from the Alexandria database"}, "values": {"magnetic_order": "ferromagnetic", "kind_of_order_is_decided_in_this_method": false, "net_moment_μB_per_formula_unit": 2.32, "magnetisation_T": 0.14, "site_moments_μB": {"Ni": 1.37, "Pt1": 0.18, "Pt2": 0.04, "Pt3": 0.06, "Pt4": [0.17, 0.12]}, "spin_polarisation_at_fermi_level_percent": -6, "with_spin_orbit": {"sizes_of_spin_moments_μB": {"Ni": 1.31, "Pt": {"from": 0.03, "to": 0.18}}, "net_spin_moment_μB_per_formula_unit": 2.23}, "without_it_on_the_same_k_points": {"sizes_of_spin_moments_μB": {"Ni": 1.36, "Pt": {"from": 0.04, "to": 0.23}}, "net_spin_moment_μB_per_formula_unit": 2.61}, "list_of_orders_from_another_structure_or_filling": [{"order": "spins opposed in all of the Ni–Ni pairs at 3.97 Å and none at 11.92 Å", "energy_meV_per_magnetic_atom": -6.8}, {"order": "spins opposed in half of the Ni–Ni pairs at 3.97 Å and all at 11.92 Å", "energy_meV_per_magnetic_atom": -6.3}, {"order": "spins opposed in half of the Ni–Ni pairs at 3.97 Å and none at 11.92 Å", "energy_meV_per_magnetic_atom": -5.9}, {"order": "spins opposed in all of the Ni–Ni pairs at 3.97 Å and all at 11.92 Å", "energy_meV_per_magnetic_atom": -3.5}, {"order": "parallel spins", "energy_meV_per_magnetic_atom": 0}]}, "ground_state": {"method": "r²SCAN", "program": "dft", "energy_above_hull_meV_per_atom": 31}, "notes_on_the_results": {"notes": ["By their coarse meshes of k-points, the list's energies can be several meV off.", "The runs in the list of orders had another structure, spin state or filling of the orbitals than the ground state, so their energies don't measure the coupling of its spins.", "The polarisation is averaged over about 0.1 eV, and is negative since it favours the minority spin.", "The magnetic order is undecided, since an order that lay near or below parallel spins in rougher runs has no final run on this structure. The values are for the lowest that has one.", "This is the lowest state found from seven collinear starts. The list's distances and energies, per Ni, are from rougher runs with fewer k-points, on the structure to which parallel spins first relaxed. With the two compared states relaxed and with the full k-points, the best other state (spins opposed in half of the pairs at 3.97 Å and all at 11.92 Å) lies 66 meV per Ni higher. The list leaves out further states, from −2.0 up.", "Parallel spins gain 92 meV per Ni by a distortion that changes the crystal's symmetry, to which an opposed order led.", "A distortion to a lower symmetry strains the crystal by up to 0.6% and shifts atoms by up to 0.04 Å, which is averaged out in the structure that is given.", "Another order, which lay 6.8 meV per Ni below parallel spins in the rougher runs, has no final run on this state's structure. So their lead may be smaller."]}}